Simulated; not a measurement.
{"formula": "Na3MoN3", "space_group": "Cc", "property": "band gap", "method": {"name": "HSE06, without phonons or spin–orbit coupling, but for the values that name the coupling", "program": "dft", "known_error": "In our tests on 150 semiconductors to which it gave 1 to 4 eV, HSE06 missed the measured gap by 0.3 eV on average, and was up to about 1 eV too narrow in ionic ones."}, "values": {"band_gap_eV": 2.52, "gap_type": "direct", "valence_top_at": "Γ", "conduction_bottom_at": "Γ", "least_direct_gap_eV": 2.52, "band_gap_with_spin_orbit_eV": 2.52}, "structure": {"cell": {"a": 13.651, "b": 10.923, "c": 6.331, "beta": 116.82}, "sites": [["Na", "4a", 0, 0.0166, 0], ["Na", "4a", 0.0179, 0.4788, 0.432], ["Na", "4a", 0.1467, 0.2359, 0.5335], ["Na", "4a", 0.2569, 0.4788, 0.259], ["Na", "4a", 0.2661, 0.036, 0.9712], ["Na", "4a", 0.3858, 0.2897, 0.0401], ["Mo", "4a", 0.1285, 0.2599, 0.9912], ["Mo", "4a", 0.381, 0.2377, 0.5653], ["N", "4a", 0.0292, 0.3037, 0.1198], ["N", "4a", 0.0817, 0.13, 0.7957], ["N", "4a", 0.1381, 0.389, 0.8252], ["N", "4a", 0.2746, 0.2226, 0.2387], ["N", "4a", 0.3441, 0.1342, 0.7401], ["N", "4a", 0.3769, 0.3924, 0.6617]], "relaxed_in": "r²SCAN", "starting_structure": "a calculated one from the Materials Project"}, "ground_state": {"method": "r²SCAN", "program": "dft", "energy_above_hull_meV_per_atom": 0, "band_gap_eV": 1.86, "magnetic_order": "none"}, "notes_on_the_results": {"notes": ["Spin–orbit coupling doesn't change the gap in r²SCAN on this structure, and so is taken not to change HSE06's."]}, "run_times": {"this_property": ["HSE06 single point with band energies (28 atoms, 30 k-points, bands at 4 k-points): 71 s on 16 vCPUs (AMD EPYC).", "r²SCAN+SOC single point with band energies (28 atoms, 24 k-points, with a search for the band edges over many further k-points): 2.2 min on 16 vCPUs (AMD EPYC).", "Together these used 54 vCPU-minutes.", "Of these, the runs added for a study of the band edges with spin–orbit coupling (methods run: r²SCAN+SOC) used 35 vCPU-minutes.", "A calculation may also rest on runs that weren't added for it."]}}